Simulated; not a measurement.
{"formula": "Zr5Si2As2", "space_group": "Cmce", "property": "orbital make-up of the electronic states", "method": {"name": "r²SCAN, with Löwdin's projections of the states", "program": "our DFT code", "known_error": "In our tests on 61 crystals, our DFT code and VASP agreed within 0.05 eV on a centre and 1 point on a share nine times in ten, but another choice of orbitals often changes a share by 10 to 60% of itself, and typically moves a centre by 0.1 eV, or by 0.3 for an early metal's d and 0.7 for a metal's p."}, "notes": ["Our DFT code projects the states on free atoms' orbitals, made orthogonal by Löwdin's method, and our own script averages over energy, so counts and shares are approximate.", "A shell's centre is the mean energy of the middle 80% of its filled states, over all its element's atoms, and its marks are the means around their 10% and 90% points. Its count includes its share of the bonds, so a formally empty shell has one too.", "Energies are from the Fermi level, and states are counted down to −17 eV. A shell may have gaps between its marks, so its centre is a mean and needn't be a level. Weight in a distant band can pull a mark far out, and the centre too.", "Densities of states are of both spins, and are converged to about 5%, except beside narrow peaks and in dips. Those at the Fermi level are averaged over about 0.1 eV, so beside a steep edge they take in its tail.", "The rest of the states lies in shells that aren't named, such as most elements' outer s, or in no orbital, as between the atoms. Most metals' empty p shells aren't projected on, so their neighbours' counts and shares take in part of that weight."], "structure": {"cell": {"a": 13.641, "b": 7.129, "c": 7.066}, "sites": [["Zr", "4a", 0, 0, 0], ["Zr", "16g", 0.1345, 0.1663, 0.3338], ["Si", "8f", 0, 0.1249, 0.6242], ["As", "8d", 0.203, 0, 0]], "relaxed_in": "r²SCAN", "starting_structure": "a calculated one from the Alexandria database"}, "values": {"filled_shells": {"Zr 4d": {"electrons_per_atom": 3.2, "centre_eV": -2.41, "lower_mark_eV": -6.4, "upper_mark_eV": -0.5}, "Si 3p": {"electrons_per_atom": 3.0, "centre_eV": -3.34, "lower_mark_eV": -5.9, "upper_mark_eV": -1.9}, "As 4s": {"electrons_per_atom": 1.5, "centre_eV": -11.7, "lower_mark_eV": -12.2, "upper_mark_eV": -10.2}, "As 4p": {"electrons_per_atom": 3.7, "centre_eV": -3.75, "lower_mark_eV": -5.2, "upper_mark_eV": -2.3}}, "states_at_the_fermi_level_per_eV_per_atom": 0.31, "mean_states_per_eV_per_atom_in_ranges_from_the_fermi_level": {"−1.5 to 0 eV": 0.54, "−0.3 to 0 eV": 0.28, "0 to 0.3 eV": 0.48, "0 to 1.5 eV": 0.58}, "shares_at_the_fermi_level_percent": {"Zr 4d": 84, "Si 3p": 4, "As 4p": 4, "the rest": 7}, "states_at_the_fermi_level_per_eV_per_atom_of_its_element": {"Zr 4d": 0.47, "Si 3p": 0.063, "As 4s": 0.004, "As 4p": 0.062}}, "ground_state": {"method": "r²SCAN", "program": "our DFT code", "energy_above_hull_meV_per_atom": 0, "magnetic_order": "none"}, "notes_on_the_results": {"notes": ["Within 1.5 eV of the Fermi level the density of states, per eV and atom and averaged over about 0.1 eV, is highest (0.75) at −0.90 eV. It stays above half of that from −1.23 to −0.28 eV. Within 1.5 eV of the Fermi level it is lowest (0.26) at −0.10 eV."]}, "run_times": {"this_property": ["Our DFT code, r²SCAN single point with density of states (18 atoms, 180 k-points, 1,210-point k-mesh for the density of states): 64 s on 16 vCPUs (AMD EPYC)."]}}